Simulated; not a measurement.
{"formula": "YRh5", "space_group": "P6/mmm", "property": "Bader charges", "method": {"name": "r²SCAN, with Bader's analysis of the density", "program": "our DFT code", "known_error": "In our tests on over 100 crystals, our DFT code's and VASP's mean charges of an element differed by 0.01 e in the median, and by about 0.3 e at most, in perchlorates, where our DFT code's match a calculation with all the electrons."}, "notes": ["Sites are numbered by element in the order of the structure's list, and are given only where an element's atoms differ by 0.05 e or more.", "A Bader charge is not an oxidation state: in a salt it's usually smaller, and in an alloy it also counts how the atoms share the space.", "Our own script averages the atoms' charges, and gives any maximum of the density on a bond between two like atoms of a non-metal or metalloid to those atoms.", "Electrons between the atoms, as in an electride, count as an atom's unless the density has a maximum there."], "structure": {"cell": {"a": 5.182, "c": 4.29}, "sites": [["Y", "1a", 0, 0, 0], ["Rh", "2c", "1/3", "2/3", 0], ["Rh", "3g", 0.5, 0, 0.5]], "relaxed_in": "r²SCAN", "starting_structure": "a measured one from the Crystallography Open Database"}, "values": {"mean_charges_e": {"Y": 1.85, "Rh": -0.37}, "charges_of_unlike_sites_e": {"Rh1": -0.41, "Rh2": -0.34}, "mean_basin_volumes_Å3": {"Y": 14.8, "Rh": 17.0}}, "ground_state": {"method": "r²SCAN", "program": "our DFT code", "energy_above_hull_meV_per_atom": 79, "magnetic_order": "none"}, "run_times": {"this_property": ["Our DFT code, r²SCAN single point with Bader charges (6 atoms, 1,200 k-points): 13 s on 4 vCPUs (AMD EPYC)."]}}